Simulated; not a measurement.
{"formula": "CaSiF6·2H2O", "space_group": "P2_1/c", "property": "electric field gradients and quadrupole couplings", "method": {"name": "r²SCAN", "program": "dft", "known_error": "In our tests on 74 crystals, 83 quadrupole couplings of various elements lay typically 10% from the measured ones, and within 25% four times in five, though small ones can be far off."}, "notes": ["The gradients are for atoms at rest. Vzz is the tensor's principal value of largest size. A coupling is the size of eQVzz/h, for the isotope's tabulated quadrupole moment Q (Stone, IAEA, INDC(NDS)-0833, 2021). A site's number counts its element's sites in the structure's order.", "Our tests had no ²H. Where water or a CH₃, NH₃ or NH₄ group turns, a measured coupling is an average, and can be far smaller.", "The remaining notes are on the crystal's structure and ground state.", "The gap in r²SCAN is typically 20 to 30% too narrow, by our tests."], "caution": "Some of these results are doubtful; see the notes after them.", "structure": {"cell": {"a": 5.68, "b": 9.107, "c": 11.133, "beta": 111.25}, "sites": [["Ca", "4e", 0.2065, 0.1864, 0.0467], ["H", "4e", 0.2322, 0.5978, 0.6762], ["H", "4e", 0.3347, 0.6469, 0.5707], ["H", "4e", 0.3413, 0.6406, 0.9511], ["H", "4e", 0.4721, 0.13, 0.4072], ["Si", "4e", 0.1357, 0.5379, 0.2345], ["O", "4e", 0.2126, 0.5816, 0.5868], ["O", "4e", 0.4754, 0.6931, 0.018], ["F", "4e", 0.0073, 0.6563, 0.3121], ["F", "4e", 0.0274, 0.6408, 0.1001], ["F", "4e", 0.1433, 0.5549, 0.8156], ["F", "4e", 0.2458, 0.0647, 0.8701], ["F", "4e", 0.2629, 0.0835, 0.6604], ["F", "4e", 0.4082, 0.6379, 0.2843]], "relaxed_in": "r²SCAN", "starting_structure": "a calculated one from the Materials Project"}, "values": {"sites": {"Ca": {"Vzz_1e21_V_per_m2": -1.24, "asymmetry": 0.73, "isotope": "43Ca", "quadrupole_coupling_size_MHz": 1.22, "highest_NQR_line_MHz": 0.247}, "H1": {"Vzz_1e21_V_per_m2": 3.81, "asymmetry": 0.1, "isotope": "2H", "quadrupole_coupling_size_MHz": 0.264, "highest_NQR_line_MHz": 0.204}, "H2": {"Vzz_1e21_V_per_m2": 3.51, "asymmetry": 0.12, "isotope": "2H", "quadrupole_coupling_size_MHz": 0.243, "highest_NQR_line_MHz": 0.19}, "H3": {"Vzz_1e21_V_per_m2": 3.58, "asymmetry": 0.12, "isotope": "2H", "quadrupole_coupling_size_MHz": 0.248, "highest_NQR_line_MHz": 0.193}, "H4": {"Vzz_1e21_V_per_m2": 4.21, "asymmetry": 0.11, "isotope": "2H", "quadrupole_coupling_size_MHz": 0.291, "highest_NQR_line_MHz": 0.226}, "Si": {"Vzz_1e21_V_per_m2": 0.43, "asymmetry": 0.57}, "O1": {"Vzz_1e21_V_per_m2": -13.4, "asymmetry": 0.81, "Vzz_axis": "at 89° to the line to its nearest atom, an H", "isotope": "17O", "quadrupole_coupling_size_MHz": 8.29, "highest_NQR_line_MHz": 2.26}, "O2": {"Vzz_1e21_V_per_m2": -14.2, "asymmetry": 0.82, "Vzz_axis": "at 90° to the line to its nearest atom, an H", "isotope": "17O", "quadrupole_coupling_size_MHz": 8.81, "highest_NQR_line_MHz": 2.4}, "F1": {"Vzz_1e21_V_per_m2": 12.7, "asymmetry": 0.04}, "F2": {"Vzz_1e21_V_per_m2": 13.1, "asymmetry": 0.1}, "F3": {"Vzz_1e21_V_per_m2": 11.9, "asymmetry": 0.28}, "F4": {"Vzz_1e21_V_per_m2": 12.8, "asymmetry": 0.11}, "F5": {"Vzz_1e21_V_per_m2": 12.8, "asymmetry": 0.14}, "F6": {"Vzz_1e21_V_per_m2": 12.5, "asymmetry": 0.1}}}, "ground_state": {"method": "r²SCAN", "program": "dft", "energy_above_hull_meV_per_atom": 0, "magnetic_order": "none"}, "notes_on_the_results": {"notes": ["By Löwdin's projections, O1's p orbital along the axis of Vzz holds 1.90 electrons, and the two across it 1.57 each on average; O2's p orbital along the axis of Vzz holds 1.91 electrons, and the two across it 1.56 each on average. These counts move charge from anions to cations, so they compare only between sites with like neighbours, and to about 0.03 electron. In our tests such counts followed large changes of a gradient, but not always those of about 10%.", "Where the asymmetry is near 1, Vzz's sign and axis say little."]}, "run_times": {"this_property": ["r²SCAN single point with electric field gradients (56 atoms, 72 k-points): 22 s on 16 vCPUs (AMD EPYC).", "r²SCAN single point (56 atoms, 72 k-points): 35 s on 16 vCPUs (AMD EPYC).", "Together these used 15 vCPU-minutes."]}}